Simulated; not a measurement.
{"formula": "KMnNpSe3", "space_group": "P2_1/m", "property": "Mössbauer parameters", "of": {"nucleus": "237Np"}, "method": {"name": "r²SCAN+rVV10", "program": "dft", "known_error": "In our tests its isomer shifts missed 6 measured ones by 6 mm/s on average, of a range of 92."}, "notes": ["The parameters are for atoms at rest. They are calculated with harder PAW data than usual. Velocities are for the γ ray of 59.54 keV. The coupling is eQVzz, for the ground level's tabulated quadrupole moment Q of +3886 mb (Stone, IAEA, INDC(NDS)-0833, 2021).", "The isomer shift is against NpAl₂, from the density at the nucleus by a straight line that is fitted to the measured shifts of 6 sites. So few sites, of which only one is in a metal, make the known error itself unsure. The one of Np(VI) was missed by 16 mm/s when it was left out of the fit. We haven't compared this nucleus's calculated couplings with measured ones.", "Spin–orbit coupling is left out, which can move the gradients at and beside Np. In our tests it moved some heavy elements' by next to nothing, and Bi's in Bi₂Se₃ by over half.", "The gradients are those of the magnetic state, whose order, uneven filling of the orbitals or slight distortion can give a site a gradient or an asymmetry that the structure's symmetry forbids.", "The remaining notes are on the crystal's structure and ground state.", "A partly filled 5f shell has several states in r²SCAN, and a calculation can end in one that is up to 0.1 eV per atom above the lowest, with another gap and another ranking of the magnetic orders.", "The ground state's moments on neptunium are the spins alone, without the orbital moments that spin–orbit coupling brings. The real moments on neptunium, and their order, may be quite different, or they may vanish.", "r²SCAN puts the filled 5f levels of neptunium too high and the empty ones too low, so the real gap may be much wider than r²SCAN's.", "r²SCAN+rVV10 can choose the wrong magnetic order, or give one to a crystal that really has none."], "values": {"sites": {"Np": {"isomer_shift_mm_per_s": 21, "quadrupole_coupling_mm_per_s": null}}}, "structure": {"cell": {"a": 9.01, "b": 4.231, "c": 9.579, "beta": 104.56}, "sites": [["K", "2e", 0.1945, 0.25, 0.2273], ["Mn", "2e", 0.0802, 0.25, 0.5989], ["Np", "2e", 0.6689, 0.25, 0.1474], ["Se", "2e", 0.1083, 0.25, 0.8614], ["Se", "2e", 0.5484, 0.25, 0.8374], ["Se", "2e", 0.7989, 0.25, 0.4741]], "relaxed_in": "r²SCAN+rVV10", "starting_structure": "a calculated one from the Alexandria database"}, "ground_state": {"method": "r²SCAN+rVV10", "program": "dft", "energy_above_hull_meV_per_atom": 19, "magnetic_order": "antiferromagnetic"}, "notes_on_the_results": {"notes": ["At Np the calculation gives a quadrupole coupling eQVzz of +30.08 mm/s, from Vzz = +15.4 at 34° to its shortest bond (to Se) and η = 0.40, with Vzz in 10²¹ V/m².", "No quadrupole coupling is given as a value, since the f shell may be partly filled, and this calculation can't be relied on for which of its orbitals are filled.", "No hyperfine field is given, since at Np it usually comes mostly from the 5f electrons' orbital moment, which needs spin–orbit coupling."]}, "run_times": {"this_property": ["r²SCAN+rVV10 single point with electric field gradients (24 atoms, 60 k-points, spin-polarised, 800 eV cutoff): 8.2 min on 16 vCPUs (Intel Xeon)."]}}